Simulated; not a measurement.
{"reaction": "TiH(NEt2)3 → Ti(NEt2)2 + HNEt2", "what": "Reductive elimination of H–NEt2 from tris(diethylamido)hydridotitanium, in the gas", "ligands": {"NEt2": "diethylamido"}, "about": "Each species is calculated as one uncharged molecule in vacuum, in its lowest form found, whatever its form in a real solid, liquid or vapour. Molecules are chosen to fill series, and some have never been made.", "series": ["Reductive elimination of H–X from TiHX3, in the gas"], "method": {"program": "The DFT code, in Gaussian basis sets, with all electrons and scalar relativity (X2C).", "structures": "Shapes, conformers and spins were searched with the learned potential OrbMol-v2. The lowest few of each spin were then relaxed in PBE0-D3(BJ), which also gave the harmonic vibrations. That used x2c-TZVPPall on C and H, and the energies' basis on other atoms.", "energies": "Single points on those structures, each with a search for lower electronic states, in x2c-TZVPPall (quadruple zeta from K on) with added diffuse functions, and with no counterpoise correction. Open shells are unrestricted, and so is a singlet where that lowers it. Each species has the spin that is lowest in ωB97M-V, which is the main method. ωB97M(2) is a double hybrid. Its second-order term can fail badly for a partly filled d shell, above all in the first row.", "CCSD(T)": "On restricted Hartree–Fock orbitals, in x2c-TZVPPall, plus MP2's change on going to x2c-QZVPPall with added diffuse functions. Hf to Hg instead have cc-pwCVTZ-PP and cc-pwCVQZ-PP, with core potentials. The valence is correlated, with any shells just under it, and the rest is frozen. It isn't extrapolated to a complete basis.", "thermal_terms": "An ideal gas at 1 bar, of rigid rotors with PBE0-D3(BJ)'s unscaled harmonic vibrations. The entropy of modes under about 100 cm⁻¹ is damped by Grimme's formula. Only one conformer counts, so entropies and free energies of floppy molecules are rough. All the methods share these terms, and the spin–orbit shift.", "charges_and_bond_orders": "Intrinsic charges and spin populations come from the DFT code's own form of intrinsic atomic orbitals, and bond orders are Wiberg–Mayer indices in similar orbitals.", "spin_orbit_coupling": "Only degenerate radicals' first-order lowering is counted, from their PBE0 orbitals, or for a free atom from the DFT code's built-in PBE atom."}, "check_against_measurements": "This reaction counts as unchecked, as the check had too few cases like it. On 16 measured enthalpies of reductive elimination (of H2, CH4, SiH4 or a halogen, mostly from groups 13 and 14), ωB97M-V is off by a mean of 11 kJ/mol (3.7%), and passes the marks that were set beforehand.", "check_of_the_search": "Of 139 random reactions that were searched again, with 2.5 times the effort and other random starts, 0 of 263 species and 2 of 32 saddles came out over 4 kJ/mol lower. The largest fall in a barrier was 41 kJ/mol (13%). The reaction enthalpies moved by a mean of 0.1 kJ/mol (0.04%). That leaves out 1 whose repeat hadn't ended.", "doubts": ["Some of these results are doubtful; see the notes after them."], "products_less_reactants": {"enthalpy_at_298_K_kJ_per_mol": {"ωB97M-V": 233.2, "PBE0-D3(BJ)": 227.9, "r²SCAN-D4": 248.7, "ωB97M(2)": 256.3, "CCSD(T)": 274.0}, "agreement": "The 5 values agree on its sign. They span 46 kJ/mol, or 20% of ωB97M-V's.", "its_parts_kJ_per_mol": {"ωB97M-V electronic energy": 226.6, "spin–orbit shift": 0.0, "PBE0-D3(BJ) zero-point energy": 7.7, "heating to 298 K": -1.2}, "PBE0-D3(BJ)_entropy_at_298_K_J_per_mol_K": 203, "ωB97M-V_Gibbs_energy_at_1_bar_kJ_per_mol": {"298 K": 173, "500 K": 128, "700 K": 85}, "D3(BJ)_dispersion's_part_of_PBE0's_value_kJ_per_mol": 34.8}, "barrier": {"path": "One step, in the reactant's spin, in which a hydrogen moves from the centre to the ligand, which leaves. No other mechanism was searched, and one may be faster. No saddle in the product's spin was searched, nor the crossing to it, so the real rate may be higher or lower by powers of ten.", "search": "It's the lowest found in 48 tries with the learned potential OrbMol-v2, refined in PBE0-D3(BJ). Only the potential's own saddle, which lies close by, was followed downhill to both sides.", "check_against_measurements": "This reaction counts as unchecked, as the check had too few cases like it. A check on 9 measured activation energies (of β-hydride elimination from alkyls of B, Al and Ga, and of the decay of SiH4, Si2H6 and GeH4) missed its marks, as only 5 gave a saddle in PBE0. With ωB97M-V added for such saddles, 9 of the same cases give one, and ωB97M-V is off by a mean of 10 kJ/mol (6.3%), and most on Si2H6, whose saddle lies under its products. Its changes between like molecules are 83% off, and too few are clear for a verdict.", "notes": ["The saddle is a singlet, and leads to products of that spin or to their complex. Reaching the triplet product needs a change of spin, and a saddle in that spin may lie lower.", "In enthalpy the saddle lies below the separate products, so parting those takes more than this barrier."], "from_the_separate_reactants_to_the_saddle_without_tunnelling": {"enthalpy_at_298_K_kJ_per_mol": {"ωB97M-V": 202.4, "PBE0-D3(BJ)": 198.6, "r²SCAN-D4": 207.3, "ωB97M(2)": 210.5, "CCSD(T)": 204.0}, "agreement": "The 5 values agree on its sign. They span 12 kJ/mol, or 6% of ωB97M-V's.", "its_parts_kJ_per_mol": {"ωB97M-V electronic energy": 207.2, "spin–orbit shift": 0.0, "PBE0-D3(BJ) zero-point energy": -3.9, "heating to 298 K": -0.8}, "PBE0-D3(BJ)_entropy_at_298_K_J_per_mol_K": 7, "ωB97M-V_Gibbs_energy_at_1_bar_kJ_per_mol": {"298 K": 200, "500 K": 199, "700 K": 198}, "D3(BJ)_dispersion's_part_of_PBE0's_value_kJ_per_mol": 1.6}, "saddle_in_PBE0-D3(BJ)": {"imaginary_wavenumber_cm⁻¹": 1270, "breaking": [{"bond": "Ti–H", "length_Å": 1.863, "order": 0.46}, {"bond": "Ti–N", "length_Å": 2.001, "order": 0.72}], "forming": [{"bond": "N–H", "length_Å": 1.317, "order": 0.45}], "moving_hydrogen's_intrinsic_charge_e": 0.0, "centre's_intrinsic_charge_e": 0.88, "atoms_Å": "Ti 0.000 0.000 0.000; H 0.111 -1.717 -0.715; C 0.787 3.341 0.128; C 1.951 2.414 0.408; N 1.594 1.032 0.239; C 2.705 0.108 0.293; C 3.430 0.039 1.629; H -0.054 3.115 0.786; H 0.443 3.227 -0.902; H 1.077 4.382 0.281; H 2.786 2.662 -0.267; H 2.324 2.607 1.425; H 3.431 0.335 -0.507; H 2.318 -0.905 0.080; H 2.730 -0.215 2.428; H 3.901 0.990 1.880; H 4.213 -0.723 1.603; C -1.449 -2.935 -2.509; C -1.391 -1.433 -2.286; N -0.118 -0.947 -1.758; C 1.011 -1.034 -2.677; C 1.176 0.231 -3.497; H -0.717 -3.275 -3.243; H -2.437 -3.221 -2.872; H -1.263 -3.465 -1.572; H -2.170 -1.142 -1.579; H -1.599 -0.896 -3.217; H 0.899 -1.902 -3.335; H 1.917 -1.213 -2.092; H 2.016 0.133 -4.189; H 1.361 1.081 -2.839; H 0.280 0.444 -4.084; C -2.797 2.017 -0.894; C -2.765 1.473 0.519; N -1.645 0.603 0.724; C -1.484 0.072 2.057; C -2.530 -0.941 2.496; H -1.884 2.572 -1.116; H -2.878 1.206 -1.620; H -3.649 2.684 -1.033; H -3.713 0.951 0.721; H -2.728 2.312 1.234; H -1.408 0.882 2.800; H -0.499 -0.457 2.101; H -3.524 -0.491 2.522; H -2.553 -1.783 1.801; H -2.310 -1.322 3.497"}}, "rates": {"method": "Transition-state theory for this one path, with no tunnelling or recrossing. It's capped where the step or its reverse would outrun the collisions of hard spheres 5 Å across. No saddle in the product's spin was searched, nor the crossing to it, so the real rate may be higher or lower by powers of ten. It's the forward rate alone, in the high-pressure limit, so a small molecule at a reactor's pressure can be far slower, and a surface far faster. The rates aren't checked against measurements, and an error of 10 kJ/mol changes one 8-fold at 300 °C. The methods share their entropies, whose error can be tenfold too, and isn't in the spread.", "200 °C": {"log10_of_the_rate_per_s": {"ωB97M-V": -9.0, "PBE0-D3(BJ)": -8.6, "r²SCAN-D4": -9.5, "ωB97M(2)": -9.9, "CCSD(T)": -9.6}, "spread_across_methods_in_powers_of_ten": 1.3, "in_ωB97M-V": {"set_by": "the saddle", "ΔH_kJ_per_mol": 201, "log10_of_the_prefactor_of_exp(−ΔH/RT)_per_s": 13.2}}, "300 °C": {"log10_of_the_rate_per_s": {"ωB97M-V": -5.0, "PBE0-D3(BJ)": -4.7, "r²SCAN-D4": -5.5, "ωB97M(2)": -5.8, "CCSD(T)": -5.2}, "spread_across_methods_in_powers_of_ten": 1.1, "in_ωB97M-V": {"set_by": "the saddle", "ΔH_kJ_per_mol": 200, "log10_of_the_prefactor_of_exp(−ΔH/RT)_per_s": 13.2}}, "400 °C": {"log10_of_the_rate_per_s": {"ωB97M-V": -2.2, "PBE0-D3(BJ)": -1.9, "r²SCAN-D4": -2.6, "ωB97M(2)": -2.9, "CCSD(T)": -2.4}, "spread_across_methods_in_powers_of_ten": 0.9, "in_ωB97M-V": {"set_by": "the saddle", "ΔH_kJ_per_mol": 199, "log10_of_the_prefactor_of_exp(−ΔH/RT)_per_s": 13.2}}}, "species": [{"species": "TiH(NEt2)3", "name": "tris(diethylamido)hydridotitanium", "formula": "C12H31N3Ti", "spin": "singlet", "starts_relaxed": {"by the learned potential": 56, "by DFT, until clearly higher": 2}, "in_PBE0-D3(BJ)": {"bonds_to_the_centre": [{"ligand": "H", "count": 1, "distances_Å": {"Ti–H": 1.747}, "bond_order": 0.76, "relaxed_force_constant_N_per_m": 148, "ligand's_intrinsic_charge_e": -0.4}, {"ligand": "NEt2", "count": 3, "distances_Å": {"Ti–N": 1.877}, "bond_order": 1.03, "relaxed_force_constant_N_per_m": 323, "ligand's_intrinsic_charge_e": -0.27}], "angles_degrees": {"H–Ti–N": [109], "N–Ti–N": [110]}, "centre's_charge_e": {"intrinsic": 1.2, "Bader": 2.03}, "dipole_moment_D": 2.05, "highest_filled_level_eV": -6.22, "orbital_gap_eV": 5.79, "zero_point_energy_kJ_per_mol": 1108.0, "entropy_at_298_K_J_per_mol_K": 666, "strongest_harmonic_infrared_bands_[cm⁻¹,km/mol]": [[642, 246], [1039, 209], [1621, 363], [3009, 256], [3123, 259]], "atoms_Å": "Ti 0.000 0.000 0.000; H 0.108 -1.565 0.769; C 1.996 3.398 -0.059; C 1.634 2.368 1.002; N 1.494 1.032 0.475; C 2.719 0.332 0.135; C 3.553 -0.089 1.334; H 1.228 3.427 -0.834; H 2.949 3.167 -0.537; H 2.079 4.394 0.382; H 2.383 2.391 1.804; H 0.684 2.651 1.462; H 3.330 0.930 -0.555; H 2.446 -0.574 -0.427; H 2.970 -0.741 1.986; H 3.883 0.772 1.917; H 4.445 -0.629 1.009; C -0.692 -2.428 -2.837; C -1.134 -1.101 -2.242; N -0.044 -0.222 -1.864; C 0.713 0.374 -2.938; C -0.028 1.502 -3.642; H -0.123 -2.286 -3.758; H -1.558 -3.048 -3.077; H -0.065 -2.967 -2.126; H -1.728 -1.312 -1.339; H -1.824 -0.592 -2.931; H 1.005 -0.387 -3.673; H 1.642 0.767 -2.519; H 0.586 1.929 -4.438; H -0.273 2.294 -2.932; H -0.959 1.154 -4.093; C -2.521 3.024 -0.182; C -2.644 1.508 -0.147; N -1.567 0.864 0.566; C -1.597 0.953 2.014; C -2.695 0.130 2.669; H -2.533 3.453 0.822; H -1.585 3.317 -0.662; H -3.349 3.467 -0.740; H -2.645 1.128 -1.172; H -3.614 1.229 0.284; H -1.671 2.001 2.339; H -0.628 0.596 2.396; H -3.687 0.459 2.354; H -2.583 -0.922 2.405; H -2.647 0.224 3.756"}}, {"species": "Ti(NEt2)2", "name": "bis(diethylamido)titanium", "formula": "C8H20N2Ti", "spin": "triplet", "⟨S²⟩_in_ωB97M-V": 2.007, "spins_tried": ["singlet", "triplet"], "electronic_energies_of_other_low_spins_over_this_one_kJ_per_mol": {"broken-symmetry singlet (a mixture of spins, with ⟨S²⟩ = 0.94 in ωB97M-V)": {"ωB97M-V": 26.5, "PBE0-D3(BJ)": 33.5, "r²SCAN-D4": 32.1, "ωB97M(2)": 29.9}}, "starts_relaxed": {"by the learned potential": 98, "by DFT, until clearly higher": 4}, "in_PBE0-D3(BJ)": {"bonds_to_the_centre": [{"ligand": "NEt2", "count": 2, "distances_Å": {"Ti–N": 1.913}, "bond_order": 0.92, "relaxed_force_constant_N_per_m": 295, "ligand's_intrinsic_charge_e": -0.39}], "angles_degrees": {"N–Ti–N": [139]}, "centre's_charge_e": {"intrinsic": 0.78, "Bader": 1.28}, "centre's_intrinsic_spin_population": 2.05, "dipole_moment_D": 1.05, "highest_filled_level_eV": -4.25, "orbital_gap_eV": 3.15, "zero_point_energy_kJ_per_mol": 723.2, "entropy_at_298_K_J_per_mol_K": 536, "strongest_harmonic_infrared_bands_[cm⁻¹,km/mol]": [[588, 104], [1257, 148], [2949, 221], [2964, 138], [3122, 116]], "atoms_Å": "Ti 0.000 0.000 0.000; C -2.938 1.475 1.682; C -2.403 0.264 0.929; N -1.192 -0.319 1.461; C -1.354 -0.954 2.739; C -0.094 -1.661 3.185; H -3.243 1.202 2.693; H -3.809 1.895 1.175; H -2.171 2.248 1.758; H -2.208 0.589 -0.121; H -3.198 -0.492 0.832; H -1.642 -0.225 3.510; H -2.184 -1.679 2.687; H -0.255 -2.175 4.134; H 0.217 -2.400 2.443; H 0.722 -0.950 3.317; C 3.141 -0.525 1.663; C 3.177 -0.348 0.162; N 1.866 -0.160 -0.390; C 1.853 0.138 -1.805; C 2.288 -0.997 -2.722; H 4.151 -0.619 2.066; H 2.659 0.330 2.142; H 2.583 -1.423 1.933; H 3.810 0.520 -0.090; H 3.675 -1.221 -0.285; H 0.813 0.419 -2.098; H 2.445 1.041 -2.025; H 3.335 -1.255 -2.553; H 2.181 -0.712 -3.771; H 1.687 -1.890 -2.539"}}, {"species": "HNEt2", "name": "diethylamine", "formula": "C4H11N", "smiles": "CCNCC", "spin": "singlet"}], "notes_on_the_results": {"doubts": ["ωB97M-V's reaction energy is 41 kJ/mol below CCSD(T)'s 268 (both electronic), so the main value is unsure.", "The DFT code warned of the saddle in ωB97M-V (changed spin), so that method's value is less sure.", "The DFT code warned of the saddle in ωB97M(2) (changed spin), so that method's value is less sure.", "The DFT code warned of the saddle in r²SCAN-D4 (changed spin), so that method's value is less sure."]}, "run_times": ["search over shapes, conformers and spins, with the learned potential OrbMol-v2, 3 runs (16 to 47 atoms): 100 to 1,327 s each on 4 vCPUs (AMD EPYC).", "PBE0-D3(BJ) relaxations and vibrations, in the DFT code, 2 runs (31 to 47 atoms): 1,120 to 1,961 s each on 16 vCPUs (AMD EPYC).", "single points in four functionals, with PBE0's charges and bond orders, in the DFT code, 4 runs (31 to 47 atoms): 452 to 1,012 s each on 16 vCPUs (AMD EPYC).", "PBE0-D3(BJ) relaxations and vibrations, in the DFT code (16 atoms): 40 s on 4 vCPUs (AMD EPYC).", "single points in four functionals, with PBE0's charges and bond orders, in the DFT code (16 atoms): 66 s on 4 vCPUs (AMD EPYC).", "CCSD(T) in a triple-zeta basis, and MP2 in a quadruple-zeta one, in the DFT code, 3 runs (31 to 47 atoms): 237 to 369 s each on one H200.", "CCSD(T) in a triple-zeta basis, and MP2 in a quadruple-zeta one, in the DFT code (16 atoms): 30 s on 16 vCPUs (AMD EPYC).", "search for the saddle point, with the learned potential OrbMol-v2 (47 atoms): 3,294 s on 4 vCPUs (AMD EPYC).", "PBE0-D3(BJ) saddle search and vibrations, in the DFT code (47 atoms): 1,644 s on 16 vCPUs (AMD EPYC)."]}